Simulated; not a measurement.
{"formula": "Sc3Hf2Al3", "space_group": "Immm", "property": "Bader charges", "method": {"name": "r²SCAN, with Bader's analysis of the density", "program": "our DFT code", "known_error": "In our tests on over 100 crystals, our DFT code's and VASP's mean charges of an element differed by 0.01 e in the median, and by about 0.3 e at most, in perchlorates, where our DFT code's match a calculation with all the electrons."}, "notes": ["Sites are numbered by element in the order of the structure's list, and are given only where an element's atoms differ by 0.05 e or more.", "A Bader charge is not an oxidation state: in a salt it's usually smaller, and in an alloy it also counts how the atoms share the space.", "Our own script averages the atoms' charges, and gives any maximum of the density on a bond between two like atoms of a non-metal or metalloid to those atoms.", "Electrons between the atoms, as in an electride, count as an atom's unless the density has a maximum there.", "The values leave out spin–orbit coupling."], "structure": {"cell": {"a": 3.337, "b": 4.886, "c": 19.83}, "sites": [["Sc", "2a", 0, 0, 0], ["Sc", "4j", 0.5, 0, 0.3757], ["Hf", "4i", 0, 0, 0.2383], ["Al", "2c", 0.5, 0.5, 0], ["Al", "4j", 0.5, 0, 0.1202]], "relaxed_in": "r²SCAN", "starting_structure": "a calculated one from the Alexandria database"}, "values": {"mean_charges_e": {"Sc": 1.31, "Hf": 0.04, "Al": -1.34}, "charges_of_unlike_sites_e": {"Al1": -1.27, "Al2": -1.37}, "mean_basin_volumes_Å3": {"Sc": 12.8, "Hf": 22.3, "Al": 26.2}}, "ground_state": {"method": "r²SCAN", "program": "our DFT code", "energy_above_hull_meV_per_atom": 86, "magnetic_order": "none"}, "run_times": {"this_property": ["Our DFT code, r²SCAN single point with Bader charges (8 atoms, 640 k-points): 34 s on 4 vCPUs (AMD EPYC)."]}}